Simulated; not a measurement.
{"formula": "CuSb6O8(SO4)2", "space_group": "P-1", "property": "orbital make-up of the electronic states", "method": {"name": "r²SCAN+rVV10, with Löwdin's projections of the states", "program": "our DFT code", "known_error": "In our tests on 61 crystals, our DFT code and VASP agreed within 0.05 eV on a centre and 1 point on a share nine times in ten, but another choice of orbitals often changes a share by 10 to 60% of itself, and typically moves a centre by 0.1 eV, or by 0.3 for an early metal's d and 0.7 for a metal's p."}, "notes": ["Our DFT code projects the states on free atoms' orbitals, made orthogonal by Löwdin's method, and our own script averages over energy, so counts and shares are approximate.", "A shell's centre is the mean energy of the middle 80% of its filled states, over all its element's atoms, and its marks are the means around their 10% and 90% points. Its count includes its share of the bonds, so a formally empty shell has one too.", "What a shell has below the lowest energy that is counted, as in the 2s bands of N, O and F, is left out, so its count can be short.", "Energies are from the valence-band top, and states are counted down to −12 eV, or −17 for Sb 5s. A shell may have gaps between its marks, so its centre is a mean and needn't be a level. Weight in a distant band can pull a mark far out, and the centre too.", "The shares of the highest filled and the lowest empty state are means over any states that are degenerate with them. Those within 0.3 eV can differ, since a flatter band nearby can outweigh that state.", "The rest of the states lies in shells that aren't named, such as most elements' outer s, or in no orbital, as between the atoms. Most metals' empty p shells aren't projected on, so their neighbours' counts and shares take in part of that weight.", "These states are calculated without spin–orbit coupling, which would split Sb 5p.", "The remaining notes are on the crystal's structure and ground state.", "r²SCAN binds monovalent Cu in oxides too weakly against divalent Cu and the metal, by about 0.1 eV for each Cu atom in our test against measurement. So it makes Cu₂O unstable against CuO and Cu, though the real one is stable.", "Without a U, the gap in r²SCAN+rVV10 of a compound with moments on an open d shell can be several times too narrow.", "r²SCAN+rVV10 can choose the wrong magnetic order, or give one to a crystal that really has none."], "values": {"filled_shells": {"Cu 3d": {"electrons_per_atom": 9.2, "centre_eV": -2.19, "lower_mark_eV": -4.5, "upper_mark_eV": -0.9}, "Sb 5s": {"electrons_per_atom": 1.6, "centre_eV": -5.91, "lower_mark_eV": -9.7, "upper_mark_eV": -0.5}, "Sb 5p": {"electrons_per_atom": 1.5, "centre_eV": -3.76, "lower_mark_eV": -6.8, "upper_mark_eV": -0.7}, "O 2p": {"electrons_per_atom": 5.0, "centre_eV": -3.51, "lower_mark_eV": -7.5, "upper_mark_eV": -1.0}, "S 3p": {"electrons_per_atom": 1.2, "centre_eV": -6.59, "lower_mark_eV": -7.5, "upper_mark_eV": -4.2}}, "shares_within_0.3_eV_of_the_valence_band_top_percent": {"O 2p": 55, "Sb 5s": 19, "Sb 5p": 15, "Cu 3d": 8, "the rest": 3}, "shares_within_0.3_eV_of_the_conduction_band_bottom_percent": {"Cu 3d": 58, "O 2p": 23, "Sb 5p": 10, "Sb 5s": 2, "the rest": 7}, "shares_of_the_highest_filled_state_percent": {"O 2p": 50, "Sb 5s": 21, "Sb 5p": 18, "Cu 3d": 8, "the rest": 3}, "shares_of_the_lowest_empty_state_percent": {"Cu 3d": 57, "O 2p": 22, "Sb 5p": 12, "Sb 5s": 2, "the rest": 8}}, "structure": {"cell": {"a": 5.514, "b": 7.654, "c": 9.263, "alpha": 96.38, "beta": 93.7, "gamma": 109.89}, "sites": [["Cu", "1a", 0, 0, 0], ["Sb", "2i", 0.2963, 0.9822, 0.7195], ["Sb", "2i", 0.3423, 0.3561, 0.303], ["Sb", "2i", 0.3432, 0.6635, 0.9829], ["O", "2i", 0.0361, 0.1601, 0.1835], ["O", "2i", 0.058, 0.5187, 0.2715], ["O", "2i", 0.1056, 0.2602, 0.5981], ["O", "2i", 0.2482, 0.85, 0.2533], ["O", "2i", 0.3232, 0.7343, 0.4791], ["O", "2i", 0.3313, 0.129, 0.9227], ["O", "2i", 0.4422, 0.7985, 0.7961], ["O", "2i", 0.4639, 0.48, 0.1278], ["S", "2i", 0.1284, 0.7121, 0.3559]], "relaxed_in": "r²SCAN+rVV10", "starting_structure": "a measured one from the Crystallography Open Database"}, "ground_state": {"method": "r²SCAN+rVV10", "program": "our DFT code", "energy_above_hull_meV_per_atom": 9, "magnetic_order": "antiferromagnetic"}, "run_times": {"this_property": ["Our DFT code, r²SCAN+rVV10 single point with density of states (50 atoms, 45 k-points, 240-point k-mesh for the density of states, spin-polarised): 6.0 min on 16 vCPUs (AMD EPYC)."]}}